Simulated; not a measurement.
{"formula": "Mg5Al2Sn", "space_group": "I4/mcm", "property": "electric field gradients and quadrupole couplings", "method": {"name": "r²SCAN", "program": "dft", "known_error": "In our tests on 74 crystals, 83 quadrupole couplings of various elements lay typically 10% from the measured ones, and within 25% four times in five, though small ones can be far off."}, "notes": ["Spin–orbit coupling is left out, which can move the gradients at and beside Sn. In our tests it moved some heavy elements' by next to nothing, and Bi's in Bi₂Se₃ by over half."], "caution": "Some of these results are doubtful; see the notes after them.", "structure": {"cell": {"a": 7.1, "c": 13.958}, "sites": [["Mg", "4c", 0, 0, 0], ["Mg", "16l", 0.1633, 0.6633, 0.1479], ["Al", "8h", 0.3698, 0.8698, 0], ["Sn", "4a", 0, 0, 0.25]], "relaxed_in": "r²SCAN", "starting_structure": "a calculated one from the Alexandria database"}, "values": {"sites": null}, "ground_state": {"method": "r²SCAN", "program": "dft", "energy_above_hull_meV_per_atom": 124, "magnetic_order": "none"}, "notes_on_the_results": {"notes": ["The gradients are for atoms at rest. Vzz is the tensor's principal value of largest size, in 10²¹ V/m², and η its asymmetry. C_Q is the size of eQVzz/h, for ²⁷Al, which has spin 5/2 and Q = +146.6 mb (Stone, IAEA, INDC(NDS)-0833, 2021). A site's number counts its element's sites in the structure's order. None is given as a value, since a gradient at Al didn't settle.", "The gradient at Al didn't settle, since its Vzz of about −0.29 changes by 0.08 on a coarser mesh of k-points.", "Vzz at other sites: Mg1 +2.02, Mg2 +0.35 (with η = 0.91, so of unsure sign), Sn +3.98.", "At another element's site that isn't called unsure, a coarser mesh of k-points may change the gradient by up to a quarter, or by 0.04 × 10²¹ V/m² where it is small."]}, "run_times": {"this_property": ["r²SCAN single point with electric field gradients (16 atoms, 600 k-points): 6 s on 16 vCPUs (AMD EPYC).", "r²SCAN single point with electric field gradients (16 atoms, 245 k-points): 24 s on 4 vCPUs (Intel Xeon).", "Together these used 3.2 vCPU-minutes."]}}